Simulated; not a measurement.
{"step": "SiBr3I* → SiBr3* + I*", "face": "TaSi₂(10-12)", "about": "Part of a network of reactions for the thermal atomic layer deposition of TaSi2 on itself. The slab was cut from the crystal at rev-vdW-DF2's lattice (a = 4.800, c = 6.586 Å), and is 7.6 Å thick, with its lowest 52% of atoms held and Si outermost. In rev-vdW-DF2 it had the lowest surface energy of 24 endings of 6 low-index faces that aren't polar, each in its smallest cell, at chemical potentials midway between those of the film's equilibria with its two neighbouring solids. In rev-vdW-DF2's tests of this slab with Cl, CO and an adatom, a finer k-mesh than the energies' moved an energy of adsorption by up to 0.009 eV (0.6%), a wider cell (where the site was the same) by 0.01 eV (0.7%), and more held layers by 0.06 eV (3.8%), where the percentages are of those energies' mean size.", "method": "Plane-wave PAW DFT in our DFT code. rev-vdW-DF2 made the structures and vibrations, from starts that learned potentials proposed, and r²SCAN+rVV10, optB88-vdW and RPBE are single points on those structures. optB88-vdW is close kin to rev-vdW-DF2, so their agreement shows little, and RPBE has no dispersion, so it binds large fragments too weakly. A star marks what is adsorbed. Each fragment is alone in its cell on a clean face, where a film that grows is crowded and rough. Energies are electronic, with no zero-point energy unless they say so. The slab is Ta27Si60, with its lowest 45 atoms held, in a cell of 1.53 nm² by 27.5 Å, with a dipole correction. Its k-mesh is 2×2 shifted for structures and 3×3 shifted for energies, which are extrapolated from a Gaussian smearing of 0.2 eV. Each energy had a search for lower electronic states. rev-vdW-DF2's also tested for a magnet, and the other methods have spin only where it found one. Wavenumbers are with the slab held still, so by the reduced mass the stretch of a bond to one of its atoms is too low, by up to about half where that atom is much the lighter. Reactants and products are each at their lowest found, and apart, from runs that aren't among those timed here. For a metal complex that any cycle doses, a whole silane, H2, O2, O3 and N2O, that is only among the forms in which it lands from the gas. Free molecules and solids were relaxed in rev-vdW-DF2 too, in cells and meshes of their own, and each method has one cutoff for them and the slab. Atoms count as bonded within 1.22 times the sum of their covalent radii plus 0.1 Å, and hollows of different stacking aren't told apart.", "search": "The learned potential PET-MAD began 18 scans and 40 guesses with the bonds half made, and refined the lowest, which it also tried at 24 other places. Another learned potential climbed from 32 copies of the lowest tops. DFT tried 4 of the lowest paths, and a lower one may exist. Moves between sites and conformers are taken to be faster than the step. One calculator jumped between all these structures, which is the likely cause of any warning on its trajectory's energy.", "known_errors": ["Against 15 barriers of small molecules on Ru, Rh, Ir and NiAl, derived from measurements (three are those of functionals that match molecular beams, one of them RPBE), the mean absolute error was 0.41 eV (46% of the mean size) in rev-vdW-DF2, 0.50 (55%) in r²SCAN+rVV10, 0.35 (39%) in optB88-vdW and 0.16 (18%) in RPBE. On average rev-vdW-DF2 put the 7 from the gas 0.56 eV (77%) too low, the 5 splittings on the surface 0.29 eV (31%) too low and the 3 recombinations 0.28 eV (22%) too high. In rev-vdW-DF2, 29 differences between them of over 0.2 eV (0.87 on average) were 58% off, and 86% had the right sign. So rev-vdW-DF2 missed our pass mark (0.2 eV and 25%, with differences under 50% off and 85% right in sign). RPBE met it. Trends between faces are barely tested. No measured case had a halogen, a precursor or a large ligand, or was on Mo or a silicide.", "A random 162 steps were searched again on PET-MAD alone, about three times as hard and from another seed. In rev-vdW-DF2 its top was over 0.1 eV lower (about 14% of a typical barrier) in 24, and that much higher in 11. Only 10 of the lower ones were converged saddles that lead to the products, and those were at most 0.5 eV lower.", "As a test of the program alone, VASP made r²SCAN+rVV10 single points on the same structures for 1099 steps of smaller fragments without spin. Its barriers differed from our DFT code's by a mean 0.004 eV (0.6% of their mean size), and by at most 0.03."], "outcome": "The top is a saddle that was converged on DFT's forces, with a negative curvature along its mode. DFT relaxations from its two sides gave the structures before and after it. Those could stop at 0.05 eV/Å, so either may be a shelf and no true minimum.", "top_above_the_reactants_eV": {"rev-vdW-DF2": 0.17, "r²SCAN+rVV10": 0.25, "optB88-vdW": 0.17, "RPBE": 0.29, "range": "0.12 eV, 55% of their mean size (0.08 eV without RPBE)"}, "top_above_the_free_molecule_eV": {"rev-vdW-DF2": -0.41, "r²SCAN+rVV10": -0.3, "optB88-vdW": -0.48, "RPBE": 0.63, "range": "1.11 eV, 244% of their mean size (0.18 eV without RPBE)", "signs": "differ, but only by RPBE's"}, "reaction_energy_eV": {"rev-vdW-DF2": -1.61, "r²SCAN+rVV10": -1.59, "optB88-vdW": -1.54, "RPBE": -0.96, "range": "0.65 eV, 46% of their mean size (0.07 eV without RPBE)", "signs": "agree"}, "rates": {"about": "By transition-state theory, at kT/h over the highest in free energy of the top and the two sides, with no tunnelling, diffusion or count of equivalent paths. Where two fragments meet, a constant is per site, and is to be multiplied by both coverages. The adsorbate's atoms vibrate harmonically on a rigid slab, with imaginary modes and those under 50 cm⁻¹ raised to that, which understates the entropy of what is loosely bound.", "°C": [200, 300, 400], "forward": {"rev-vdW-DF2_zero_point_change_to_the_top_eV": -0.02, "rev-vdW-DF2_prefactor_over_the_top_at_300_°C_per_s": "3.2e+12", "log10_rate_constant_per_s": {"rev-vdW-DF2": [10.9, 11.2, 11.4], "r²SCAN+rVV10": [10.0, 10.4, 10.7], "optB88-vdW": [10.9, 11.2, 11.4], "RPBE": [9.5, 10.1, 10.5], "range": [1.4, 1.1, 0.9], "range_without_RPBE": [0.9, 0.8, 0.7]}}, "backward": {"rev-vdW-DF2_zero_point_change_to_the_top_eV": -0.01, "rev-vdW-DF2_prefactor_over_the_top_at_300_°C_per_s": "6.7e+12", "log10_rate_constant_per_s": {"rev-vdW-DF2": [-6.1, -2.8, -0.5], "r²SCAN+rVV10": [-6.7, -3.3, -0.9], "optB88-vdW": [-5.3, -2.1, 0.1], "RPBE": [-0.4, 1.9, 3.5], "range": [6.3, 5.2, 4.4], "range_without_RPBE": [1.4, 1.2, 1.0]}}, "from_the_gas": {"about": "Of an ideal gas that is trapped at every collision, and then either leaves or takes this step, on 15 sites a nm².", "collisions_per_site_and_s_at_10_Pa": [4100.0, 3700.0, 3400.0], "log10_chance_per_collision": {"rev-vdW-DF2": [-0.8, -1.3, -1.7], "r²SCAN+rVV10": [-1.9, -2.3, -2.5], "optB88-vdW": [-0.3, -0.8, -1.2], "RPBE": [-11.8, -10.5, -9.5], "range": [11.5, 9.7, 8.3], "range_without_RPBE": [1.6, 1.5, 1.3]}}}, "in_rev-vdW-DF2": {"apart": {"SiBr3I*": "I to 1 Ta", "SiBr3*": "Si to 1 Ta; Br to 1 Ta", "I*": "I to 1 Si and 2 Ta"}, "along_the_path": {"before": {"eV_against_the_top_on_the_structures_mesh": -0.16, "parting_Si2–I5_Å": 2.58, "bonded": "I to 1 Si and 1 Ta"}, "top": {"eV_against_the_top_on_the_structures_mesh": 0.0, "parting_Si2–I5_Å": 2.81, "bonded": "I to 1 Si and 1 Ta"}, "after": {"eV_against_the_top_on_the_structures_mesh": -1.38, "parting_Si2–I5_Å": 3.77, "bonded": "Si to 1 Si; Br to 1 Ta; I to 1 Si and 1 Ta"}}, "at_the_top": {"bonds_to_the_slab_Å": {"I5–Ta(s)": [2.87], "I5–Si(s)": [2.88]}, "own_bonds_Å": {"Br1–Si2": 2.27, "Si2–Br3": 2.26, "Si2–Br4": 2.26, "Si2–I5": 2.81}, "bader_charge_e": -0.36, "bader_charges_e": {"Br1": -0.62, "Si2": 1.72, "Br3": -0.61, "Br4": -0.62, "I5": -0.24}, "work_function_eV": {"clean": 4.94, "with_it": 5.23}, "d_band_centre_of_the_bonded_atoms_when_clean_eV": 0.62, "largest_move_of_a_slab_atom_Å": 0.14, "wavenumbers_cm-1": "47i 7 24 28 39 46 56 67 84 105 121 151 326 392 407", "structure_Å": "Br1 0.00 0.00 2.99; Si2 -1.97 1.07 3.29; Br3 -1.63 3.31 3.38; Br4 -2.64 0.54 5.38; I5 -3.87 -0.53 1.96; Ta(s) -2.92 -0.76 -0.74; Si(s) -5.29 -2.02 -0.05"}}, "notes": ["SiBr3I* is taken as it lands from the gas, with no full bond from its Si to the slab. A form with one may be much lower, and may be the one in which it lands on another face.", "In RPBE the reactant lies above the free molecule at this structure, so that method's rates here mean little."], "notes_on_the_results": {"doubts": ["I* moves an atom of the slab by 1.39 Å, so it doesn't simply lie on the face as that was cut."]}, "run_times": ["a search for a fragment's poses with the learned potential PET-MAD (92 atoms): 519 s on 16 vCPUs (Intel Xeon).", "a search for a step's saddles with the learned potential PET-MAD (92 atoms): 1,719 s on 16 vCPUs (Intel Xeon).", "rev-vdW-DF2 search for a saddle and its ends in our DFT code, with the learned potential PET-MAD choosing the steps, 2 runs (92 atoms): 498 to 1,053 s each on 16 vCPUs (AMD EPYC).", "rev-vdW-DF2 relaxation of a slab in our DFT code (87 atoms): 36 s on 16 vCPUs (AMD EPYC).", "rev-vdW-DF2 single point on a slab in our DFT code, with a search for lower electronic states, 3 runs (87 to 92 atoms): 43 to 1,098 s each on 16 vCPUs (AMD EPYC, Intel Xeon).", "r²SCAN+rVV10 single point on a slab in our DFT code, with a search for lower electronic states, 2 runs (87 to 92 atoms): 309 to 703 s each on 16 vCPUs (AMD EPYC, Intel Xeon).", "optB88-vdW single point on a slab in our DFT code, with a search for lower electronic states, 2 runs (87 to 92 atoms): 98 to 106 s each on 16 vCPUs (AMD EPYC, Intel Xeon).", "RPBE single point on a slab in our DFT code, with a search for lower electronic states, 2 runs (87 to 92 atoms): 67 to 122 s each on 16 vCPUs (AMD EPYC, Intel Xeon).", "searches for saddles and their ends with a learned potential, and not DFT (92 atoms): 17 s on one shared H100.", "rev-vdW-DF2 force constants of an adsorbate by finite differences in our DFT code (92 atoms): 815 s on 16 vCPUs (AMD EPYC)."]}